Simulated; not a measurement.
{"formula": "SrMg2MnH8", "space_group": "P-3m1", "property": "band gap", "method": {"name": "HSE06, without phonons or spin–orbit coupling", "program": "dft", "known_error": "In our tests on 44 magnetic insulators of 3d metals, HSE06 missed the measured gap, mostly an edge of absorption, by 0.7 eV on average, and was usually too wide."}, "notes": ["Whether the gap is direct is judged in the zone of the magnetic cell, which is twice as large as the crystal's primitive cell and folds its bands.", "The remaining notes are on the crystal's structure and ground state.", "r²SCAN can choose the wrong magnetic order, or give one to a crystal that really has none."], "values": {"band_gap_eV": 2.46, "gap_type": "indirect", "least_direct_gap_eV": 2.95, "sizes_of_the_largest_moments_within_atomic_spheres_μB": {"Mn": 0.76}}, "structure": {"cell": {"a": 4.567, "c": 6.495}, "sites": [["Sr", "1a", 0, 0, 0], ["Mg", "2d", "1/3", "2/3", 0.3783], ["Mn", "1b", 0, 0, 0.5], ["H", "2d", "1/3", "2/3", 0.0855], ["H", "6i", 0.1677, 0.8323, 0.6406]], "relaxed_in": "r²SCAN", "starting_structure": "a calculated one, made by putting other elements into a structure from the Materials Project or the Crystallography Open Database and relaxing it with the learned potential PET-OMat"}, "ground_state": {"method": "r²SCAN", "program": "dft", "energy_above_hull_meV_per_atom": 0, "band_gap_eV": 0.73, "magnetic_order": "antiferromagnetic"}, "run_times": {"this_property": ["HSE06 single point with band energies (24 atoms, 36 k-points, bands at 4 k-points, spin-polarised): 25 s on 16 vCPUs (AMD EPYC)."]}}